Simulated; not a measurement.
{"formula": "Ba2LaAg5S6", "space_group": "C2/m", "property": "point defect", "of": {"defect": "Eu on La's site"}, "method": {"name": "r²SCAN supercell at one k-point, searched from several starting structures in PBEsol, corrected for its size, and set against HSE06's band edges", "program": "VASP 6.6.1, with our DFT code for the band edges and the permittivity, and pydefect 0.10.1 for the correction", "known_error": "Levels of a 4f shell weren't checked against measurement, but in r²SCAN Eu's lay 1.1 and 2.9 eV nearer the valence band, in two crystals, than an empirical model of spectra puts them; formation energies were 0.5 eV off for Schottky and Frenkel pairs, nearly all in halides, and a like calculation of neutral oxygen vacancies was 0.8 eV off."}, "notes": ["Charges from +2 to −2 were calculated, in a supercell of 56 atoms whose images lie 9.5 Å apart. There, at one mean-value k-point, away from Γ, VASP relaxed 17 defect structures with PBEsol, and then, with r²SCAN, the best at each charge that the defect held. A relaxation stops, often at its first step in the second functional, once it is predicted to gain under 4 meV more in the first or 8 meV in the second, and that gain is counted. One that runs out of steps may have up to 50 meV left. The size correction (after Kumagai and Oba) uses a static permittivity of 13.2 to 14.9 by axis.", "Each charge's spin was set by Hund's rule. An electron that might trap itself beside it wasn't sought. Only the nearest neighbours are listed, so longer bonds may be left out.", "The remaining notes are on the crystal's structure and ground state.", "r²SCAN puts Cu's and Ag's filled d levels too high, so such a compound's gap is typically 0.6 to 1.1 eV too narrow, and can close."], "caution": "Some of these results are doubtful; see the notes after them.", "values": {"host_band_gap_eV": 2.25, "stable_charges": [0, -1], "transition_levels": [{"charges": "0/-1", "above_valence_band_eV": 0.56, "below_conduction_band_eV": 1.7}], "formation_energy_with_fermi_level_at_valence_band_top_eV": {"0": 0.43, "-1": 0.98}, "formation_energy_with_fermi_level_in_mid_gap_eV": -0.14, "growth_for_these_energies": {"favours_the_defect": "most", "chemical_potentials_from_elements_at_0_K_eV": {"Eu": -5.19, "La": -6.49}, "in_equilibrium_with": ["solid Ba₂EuAg₅S₆ (structure by analogy)"]}, "unpaired_electrons": {"0": 6, "-1": 7}}, "structure": {"cell": {"a": 14.033, "b": 4.266, "c": 11.261, "beta": 94.75}, "sites": [["Ag", "2a", 0, 0, 0], ["Ag", "4i", 0.0195, 0, 0.2533], ["Ag", "4i", 0.3563, 0, 0.0358], ["Ba", "4i", 0.251, 0, 0.709], ["La", "2d", 0, 0.5, 0.5], ["S", "4i", 0.1322, 0, 0.4477], ["S", "4i", 0.1581, 0, 0.0996], ["S", "4i", 0.414, 0, 0.2574]], "relaxed_in": "r²SCAN", "starting_structure": "a measured one from the Crystallography Open Database"}, "ground_state": {"method": "r²SCAN", "program": "our DFT code", "energy_above_hull_meV_per_atom": 0, "magnetic_order": "none"}, "notes_on_the_results": {"notes": ["Aligned by the mean electrostatic potential, HSE06's valence-band top lies 0.47 eV below r²SCAN's, and its conduction-band bottom 0.10 eV above r²SCAN's, whose gap is 1.68 eV with the supercell's settings. Unless it is said below, a deep level stays put while those edges move, so its depth changes by that edge's shift.", "At a charge of 0 the hole has a wide orbital made of the band's own states, so that hole's energy is counted from the valence-band top, and moves with it from r²SCAN to HSE06.", "At a charge of 0, with six unpaired electrons and 93% of the atoms' spin on one Eu, it has 6 S at 2.86 to 2.90 Å, where La had 6 S at 2.89 to 2.92 Å. At a charge of −1, with seven unpaired electrons and 98% of the atoms' spin on one Eu, it has 6 S at 2.91 to 2.95 Å and 4 Ag at 3.52 Å, where La had 6 S at 2.89 to 2.92 Å and 4 Ag at 3.53 Å.", "The following capture's numbers are only for information, and aren't settled, since a carrier has a wide orbital, which so small a cell confines. At a charge of 0 the defect can capture an electron from the conduction-band bottom, which frees 1.70 eV. The atoms then move, by 1.6 amu^½ Å in mass-weighted distance, and give 0.30 eV to phonons, so the emission peaks at 1.40 eV. Of that relaxation, 0.16 eV is the correction for the cell's size, mostly for the ions' polarisation beyond it. The motion and its forces are only those within the cell. By the forces that set off that motion, the phonons' mean energy is 22 meV, and so the Huang–Rhys factor is 13. That makes the band 0.19 eV wide at half its height in the cold, and 0.30 eV at 300 K. The two states' parabolas cross 1.7 eV up, which is the classical barrier to capture without light. Any error in HSE06's gap passes into these energies.", "Where Eu has a partly filled d or f shell, its levels are less sure, since r²SCAN misplaces such a shell. Spin–orbit coupling is left out, though it is strong in the f shell of Eu. Much of the conduction-band bottom lies on La, whose 4f levels r²SCAN misplaces, so the defect's levels are less sure than usual.", "With the Fermi level less than 1.27 eV below the conduction-band bottom its energy is below zero, so it would form until it had pushed the Fermi level back."]}, "run_times": {"this_property": ["Our DFT code, r²SCAN single point (14 atoms, 36 k-points): 9 s on 4 vCPUs (AMD EPYC 9R45).", "Our DFT code, HSE06 single point with band energies (14 atoms, 36 k-points, bands at 2 k-points): 2.4 min on 16 vCPUs (AMD EPYC).", "Our DFT code, r²SCAN single point with band energies (14 atoms, 60 k-points, bands at 4 k-points): 10 s on 4 vCPUs (AMD EPYC).", "Our DFT code, r²SCAN DFPT Γ-point phonons, permittivity and Born charges with their ground state (14 atoms, 60 k-points, further k-points of its own for the field's response): 69 s on 16 vCPUs (AMD EPYC).", "pydefect, finite-size charge corrections, 18 runs: 2 to 3 s each on 4 vCPUs, summing to 39 s.", "Its runs, timed or not, include those on the perfect crystal, and any on an element, but not those behind its hull of competing phases."]}}